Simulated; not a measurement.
{"fragment": "H", "formula": "H", "covered_by": "Si*, 12 in the cell, or 12.3 a nm²", "face": "CsCl-type RuSi(110)", "about": "Part of a network of reactions for the thermal atomic layer deposition of RuSi on itself. The slab was cut from the crystal at rev-vdW-DF2's lattice (a = 2.931 Å), and is 6.3 Å thick, with its lowest 50% of atoms held and Ru and Si outermost. In rev-vdW-DF2 it had the lowest surface energy of 8 endings of 5 low-index faces that aren't polar, each in its smallest cell, at chemical potentials midway between those of the film's equilibria with its two neighbouring solids. In rev-vdW-DF2's tests of this slab with Cl, CO and an adatom, a finer k-mesh than the energies' moved an energy of adsorption by up to 0.03 eV (1.5%), a wider cell (where the site was the same) by 0.02 eV (1.1%), and more held layers by 0.04 eV (2.2%), where the percentages are of those energies' mean size. The film is taken to be this form of the crystal, though it may grow in another, or be amorphous.", "method": "Plane-wave PAW DFT in our DFT code. rev-vdW-DF2 made the structures and vibrations, from starts that learned potentials proposed, and r²SCAN+rVV10, optB88-vdW and RPBE are single points on those structures. optB88-vdW is close kin to rev-vdW-DF2, so their agreement shows little. RPBE has no dispersion, so it binds large fragments too weakly, to the slab and to each other. A star marks what is adsorbed. Energies are electronic, with no zero-point energy unless they say so. PET-MAD ran with D3 dispersion. The slab is Ru32Si32, with its lowest 32 atoms held, in a cell of 0.97 nm² by 22.5 Å, with a dipole correction. Its k-mesh is 2×2 shifted for structures and 3×3 for energies, which are extrapolated from a Gaussian smearing of 0.2 eV. Each energy had a search for lower electronic states. rev-vdW-DF2's also tested for a magnet, and the other methods have spin only where it found one. In a bond or a structure the slab's atoms are marked (s) and the layer's (l), and z is from the slab's highest atom under the layer alone. Atoms count as bonded within 1.22 times the sum of their covalent radii plus 0.1 Å, and hollows of different stacking aren't told apart. Wavenumbers are with the slab held still, so by the reduced mass the stretch of a bond to one of its atoms is too low, by up to about half where that atom is much the lighter. The layer is held still too, so the stretch of a heavy atom's bond to one of its light atoms can be several times too low. The layer serves as the surface. Its atoms stay near their places in the lowest arrangement found in which all touch the slab, and none of the slab's moves by over about 1.8 Å. Each energy is taken against that layer alone. Whatever the equation names is added to the whole layer. Whether such a layer would form, or last at a process's temperature, isn't tested here.", "the_layer_alone_in_rev-vdW-DF2": {"copies_by_their_bonds": {"Si to 1 Ru and 1 Si": 8, "Si to 2 Ru and 1 Si": 3, "Si to 1 Ru": 1}, "contacts_of_bonding_length_between_copies": {"Si–Si": 17}}, "known_errors": ["Against 9 binding energies of H, O and small molecules on Ru, Rh and Ir, derived from measurements, the mean absolute error was 0.33 eV (29% of the mean size) in rev-vdW-DF2, 0.49 (43%) in r²SCAN+rVV10, 0.33 (29%) in optB88-vdW and 0.29 (25%) in RPBE. In rev-vdW-DF2, all of them were too strong. RPBE's error is mostly that of NH₃ and two alkanes, which it binds too weakly or not at all. In rev-vdW-DF2, 7 differences between them of over 0.2 eV (0.61 on average) were 25% off, and 100% had the right sign. So rev-vdW-DF2 missed our pass mark (0.2 eV and 25%, with differences under 50% off and 85% right in sign). Trends between faces are barely tested. No measured case had a halogen, a precursor or a large ligand, or was on Mo or a compound.", "That check is of clean faces. Among spectators only two values were checked, water's binding among O on Ru and CO's barrier to burning among O on Rh (with 0.44 of a layer, against the measured 0.5), and the mean absolute error was 0.18 eV (20% of the mean size) in rev-vdW-DF2, 0.33 (37%) in r²SCAN+rVV10, 0.18 (21%) in optB88-vdW and 0.27 (30%) in RPBE. These are too few for a pass.", "A lower arrangement may exist. A fragment that is no step's reactant has seldom had such a start.", "Of 161 random states and tops on covered faces, a search twice as long from another seed found one lower by over 0.1 eV for 29 (18%), by 1.12 eV at most, and only a higher one for 25. It found one for 1 of the 2 that had none.", "In 14 random cases with no spin in the narrower cells, VASP's r²SCAN+rVV10 gave the saddles' heights over their two ends within 0.008 eV of this program's on average (1.0% of their mean size), and 0.04 eV at worst."], "search": "The learned potential PET-MAD relaxed 32 starts. Another learned potential relaxed the lowest again, with more starts. DFT relaxed 5 of the proposed structures.", "reaction": "0.5 H2(g) → H*", "its_energy_eV": {"covered": {"rev-vdW-DF2": -0.26, "r²SCAN+rVV10": -0.48, "optB88-vdW": -0.26, "RPBE": -0.17, "range": "0.31 eV, 106% of their mean size (0.22 eV without RPBE)", "signs": "agree"}, "clean": {"rev-vdW-DF2": -0.22, "r²SCAN+rVV10": -0.28, "optB88-vdW": -0.19, "RPBE": -0.09}}, "rise_from_the_clean_face_eV": {"rev-vdW-DF2": -0.03, "r²SCAN+rVV10": -0.2, "optB88-vdW": -0.07, "RPBE": -0.08, "range": "0.17 eV, of values near zero (0.17 eV without RPBE)", "signs": "too near zero to tell"}, "in_rev-vdW-DF2": {"bonded": "H to 1 Si", "bonded_on_the_clean_face": "H to 1 Ru", "bonds_to_the_slab_Å": {"H1–Si(l)": [1.52]}, "bader_charge_e": -0.61, "work_function_eV": {"the_layer_alone": 4.5, "with_it": 4.4}, "wavenumbers_cm-1": "511 580 1899", "structure_Å": "H1 0.00 0.00 3.00; Si(l) -1.36 0.07 2.32"}, "run_times": ["a search for a fragment's layers with the learned potential PET-MAD (84 atoms): 1,604 s on 16 vCPUs (AMD EPYC).", "anneals by molecular dynamics, and relaxations with a learned potential, and not DFT (76 atoms): 107 s on one shared H100.", "relaxations with a learned potential, and not DFT, 2 runs (76 to 77 atoms): 1 to 3 s each on one shared H100.", "rev-vdW-DF2 relaxation of a slab in our DFT code, 10 runs (76 to 77 atoms): 33 to 112 s each on 16 vCPUs (AMD EPYC, Intel Xeon).", "rev-vdW-DF2 single point on a slab in our DFT code, with a search for lower electronic states, 3 runs (76 to 77 atoms): 46 to 263 s each on 16 vCPUs (AMD EPYC, Intel Xeon).", "a search for a fragment's poses with the learned potential PET-MAD (77 atoms): 77 s on 16 vCPUs (AMD EPYC).", "r²SCAN+rVV10 single point on a slab in our DFT code, with a search for lower electronic states, 2 runs (76 to 77 atoms): 168 to 431 s each on 16 vCPUs (AMD EPYC, Intel Xeon).", "optB88-vdW single point on a slab in our DFT code, with a search for lower electronic states, 2 runs (76 to 77 atoms): 36 to 40 s each on 16 vCPUs (AMD EPYC, Intel Xeon).", "RPBE single point on a slab in our DFT code, with a search for lower electronic states, 2 runs (76 to 77 atoms): 28 to 29 s each on 16 vCPUs (AMD EPYC, Intel Xeon).", "rev-vdW-DF2 force constants of an adsorbate by finite differences in our DFT code (77 atoms): 74 s on 16 vCPUs (AMD EPYC)."]}